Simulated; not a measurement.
{"title": "Oxidant's insertion, on α-cristobalite SiO₂(101) with 4.9 single silanols per nm²: first GaMe₃ binds at O–H and loses Me as CH₄; and in this step O₃ enters the grafted atom's bond to Me", "sort": "oxidant's insertion", "process": "Steps of this sort occur in a co-reactant's half-cycle of atomic layer deposition. These molecules and this surface are one of many combinations that were calculated for comparison, and need not be a working process.", "equation": "O–GaMe₂* + O₃ → O–GaMe(OOOMe)*", "notation": "A star marks what is bound to the surface. The atoms before a grafted atom count the surface's hydrogens that its ligands have taken, and it may be bonded to more. Me is methyl.", "surface": "α-cristobalite SiO₂(101) with 4.9 single silanols per nm², carrying the product of O–H* + GaMe₃ → O–GaMe₂* + CH₄. Its Ga atom is bonded to one O and one OH of the face's own", "molecules": ["GaMe₃, trimethylgallium (TMGa)", "O₃, ozone"], "series": [{"series": "on several surfaces: first GaMe₃ binds at X–H and loses Me as CH₄; and in this step O₃ enters the grafted atom's bond to Me", "what_changes": "the surface", "here": "α-cristobalite SiO₂(101) with 4.9 single silanols per nm²"}, {"series": "on α-cristobalite SiO₂(101) with 4.9 single silanols per nm²: first MMe₃ binds at O–H and loses Me as CH₄; and in this step O₃ enters the grafted atom's bond to Me", "what_changes": "the central atom M", "here": "Ga"}, {"series": "on α-cristobalite SiO₂(101) with 4.9 single silanols per nm²: first GaL₃ binds at O–H and loses L as HL; and in this step O₃ enters the grafted atom's bond to L", "what_changes": "the ligand L", "here": "Me"}], "method": {"slab": "The slab was cut from the bulk crystal, with two sheets of tetrahedra. Its lowest layers are held at the bulk's places, and their cut bonds are capped with H. Its top was annealed with the learned potential PET-MAD-S 1.6, and r²SCAN+rVV10 then chose among several forms. The cell has r²SCAN+rVV10's own lattice constants. For this record DFT relaxed all but the 40 held atoms of the slab's 120 (GaSi₃₂C₂H₂₁O₆₄), in a periodic cell of 12.86 by 12.86 Å at 99° (1.63 nm²) that is 25 Å high.", "dft": "Plane-wave PAW DFT in our DFT code, with a cutoff of 540 eV (around which the plane waves fade out), the Γ point alone, Gaussian smearing of 0.01 eV and a dipole correction. Each gas is one molecule in a box, at the same cutoff. Structures were converged on r²SCAN+rVV10's own forces, to 0.03 eV/Å unless a doubt says otherwise, by our optimiser, in which a learned potential only chooses the next point. Each energy is then a single point with a search for lower electronic states, magnetic ones included. The values in HSE06-D3(BJ), rev-vdW-DF2, RPBE and ωB97M-V are such single points on r²SCAN+rVV10's structures, and not those methods' own minima or saddles. RPBE has no dispersion term, so can put a state that dispersion binds, as it does a large adsorbed molecule, far too high.", "search": "Paths were searched with the potential PET-MAD (PET-MAD-S 1.6, learned from r²SCAN without spin), with D3(BJ) added. From 2 choices of reacting atoms it relaxed 248 poses with the bonds half made, tried to climb from 39 of them to saddles, and drove the bonds from 20 other starts, and found 27 paths, repeats included. A second learned potential made 136 further searches for saddles and relaxed 200 poses of the adsorbed gas. 8 of the lowest paths were then tried in DFT. The record gives one that runs downhill from the gas if there is one, and otherwise the lowest, preferring those without side reactions. Each saddle has a negative curvature in DFT, and was followed down on both sides. A lower path, or another reaction altogether, may exist. Any barrier between the gas and the path's start wasn't searched for in DFT.", "zero_point_terms": "They are harmonic, from the vibrations of 15 atoms at and around the reacting bonds, with all the others held. Each is for r²SCAN+rVV10's own states, and needn't suit a method whose value is between others."}, "known_errors": ["This sort of step hasn't been checked against measurements. Where 17 of our saddles' energies from the gas were set against experiments, mostly for small molecules on silicon and metals, r²SCAN+rVV10 was off by 0.38 eV on average (70% of their mean size), and too low in 16. On the same structures the error was 0.30 eV (55%) in rev-vdW-DF2, 0.28 eV (51%) in RPBE.", "In 97 random steps of this kind, searched with one potential, a second search with twice the tries found a path more than 0.1 eV lower, or one with no barrier, in 16, where barriers averaged 0.9 eV. Three slower ones hadn't ended, and neither search can find a mechanism that wasn't among its routes.", "On our structures, mostly of non-metals, VASP's single points repeated 133 of r²SCAN+rVV10's barriers to 0.008 eV on average (1% of their mean size), and 159 reaction energies to 0.012 eV (1%). A finer k-mesh moved such values by under 0.01 eV on average (under 1%), and by 0.17 eV at most.", "Energies are electronic ones, extrapolated to no smearing, with no zero-point, thermal or entropy terms and no spin–orbit coupling. They hold for this slab and coverage, and the slab's size wasn't varied for this case."], "doubts": ["Ozone is partly a diradical, which one determinant describes poorly, so its barriers are less sure than the others'.", "Some of these results are doubtful; see the notes after them."], "reacting_bonds": {"site_and_mechanism": "with an end oxygen going to each atom", "bonds_to_form": ["Ga112–O121", "C113–O123"], "bonds_to_break": ["Ga112–C113"]}, "outcome": "One saddle was found on the path.", "values": [{"quantity": "barrier, for a later part of the step", "definition": "The energy of the saddle less that of the path's start.", "eV": {"r²SCAN+rVV10": 0.02, "HSE06-D3(BJ)": 0.03, "rev-vdW-DF2": 0.0, "RPBE": 0.01, "ωB97M-V": 0.03}, "agreement": "The slab's 4 methods with dispersion span 0.03 eV.", "zero_point_term_to_add_eV": {"r²SCAN+rVV10": -0.01}}, {"quantity": "saddle's energy from the gas, for a later part of the step", "definition": "The energy of the saddle less that of the reactants apart. It's negative where the saddle lies below the gas's level.", "eV": {"r²SCAN+rVV10": -0.73, "HSE06-D3(BJ)": -0.41, "rev-vdW-DF2": -0.3, "RPBE": 0.01, "ωB97M-V": -0.42}, "agreement": "The slab's 4 methods with dispersion agree on the sign, and span 0.43 eV, or 59% of r²SCAN+rVV10's value.", "zero_point_term_to_add_eV": {"r²SCAN+rVV10": -0.06}}, {"quantity": "reverse barrier, for a part of the step", "definition": "The energy of the saddle less that of the path's end.", "eV": {"r²SCAN+rVV10": 2.27, "HSE06-D3(BJ)": 2.56, "rev-vdW-DF2": 2.41, "RPBE": 2.28, "ωB97M-V": 2.74}, "agreement": "The slab's 4 methods with dispersion span 0.47 eV, or 21% of r²SCAN+rVV10's value.", "zero_point_term_to_add_eV": {"r²SCAN+rVV10": -0.22}}, {"quantity": "reaction energy", "definition": "The energy of the path's end less that of the reactants apart. It's negative where the step releases energy. The product is the minimum in which this path ends, and may not be the lowest.", "eV": {"r²SCAN+rVV10": -3.0, "HSE06-D3(BJ)": -2.97, "rev-vdW-DF2": -2.71, "RPBE": -2.27, "ωB97M-V": -3.16}, "agreement": "The slab's 4 methods with dispersion agree on the sign, and span 0.45 eV, or 15% of r²SCAN+rVV10's value. RPBE, without dispersion, has the same sign as r²SCAN+rVV10.", "zero_point_term_to_add_eV": {"r²SCAN+rVV10": 0.16}}, {"quantity": "reaction energy to the lowest product found", "definition": "The same equation's energy, to the lowest product of a separate search over sites and conformers, which a learned potential proposed and DFT relaxed. No path to that product was calculated. This case's series take this value. Its route or site, before it relaxed: with an end oxygen going to each atom. In it Ga112 is bonded to O98, O121, C117 and O104; C113 is bonded to H115, H116, H114 and O123; O121 is bonded to O122 and Ga112; O123 is bonded to C113 and O122. It's the lower of the two in r²SCAN+rVV10, but in RPBE the product of the plain reaction energy lies lower.", "eV": {"r²SCAN+rVV10": -3.12, "HSE06-D3(BJ)": -3.09, "rev-vdW-DF2": -2.82, "RPBE": -2.17, "ωB97M-V": -3.3}, "agreement": "The slab's 4 methods with dispersion agree on the sign, and span 0.48 eV, or 15% of r²SCAN+rVV10's value. RPBE, without dispersion, has the same sign as r²SCAN+rVV10."}], "rate_constants": {"about": "log₁₀ of rates in s⁻¹ over one saddle at one site, by harmonic transition-state theory. Each takes its method's energies, and r²SCAN+rVV10's quantum vibrations of the atoms that the zero-point terms cover, with those under 50 cm⁻¹ raised to that. The spread is that of the methods with dispersion. It isn't the whole error, since tunnelling, other paths, anharmonic motion and the other atoms' entropy are left out. None is given where a barrier is too low for the theory, or from a molecule that the method binds by under 3kT. They haven't been checked against measurements, and aren't rates of growth or etching.", "tables": [{"of": "Backwards from the path's end over the saddle. That saddle is only a later part's, and an earlier one may lie higher.", "rates": [{"celsius": 100, "log10_per_second": {"r²SCAN+rVV10": -13.5, "HSE06-D3(BJ)": -17.4, "rev-vdW-DF2": -15.4, "RPBE": -13.7, "ωB97M-V": -19.9}, "spread_in_decades": 6.4}, {"celsius": 200, "log10_per_second": {"r²SCAN+rVV10": -7.3, "HSE06-D3(BJ)": -10.4, "rev-vdW-DF2": -8.9, "RPBE": -7.5, "ωB97M-V": -12.4}, "spread_in_decades": 5.1}, {"celsius": 300, "log10_per_second": {"r²SCAN+rVV10": -3.3, "HSE06-D3(BJ)": -5.9, "rev-vdW-DF2": -4.6, "RPBE": -3.5, "ωB97M-V": -7.5}, "spread_in_decades": 4.2}, {"celsius": 400, "log10_per_second": {"r²SCAN+rVV10": -0.5, "HSE06-D3(BJ)": -2.6, "rev-vdW-DF2": -1.5, "RPBE": -0.6, "ωB97M-V": -4.0}, "spread_in_decades": 3.5}]}]}, "notes": ["rev-vdW-DF2's values are less sure, since the program warned of the saddle (changed order).", "RPBE's values are less sure, since the program warned of the saddle (changed order)."], "states": {"about": "All of these are r²SCAN+rVV10's, unless a key names another method. An atom's number is its place in the cell, and a bonded neighbour is any atom within about 1.3 times the sum of the covalent radii, which at a saddle can be a mere contact. Energies count from the surface before the step, with any arriving gas far away. An imaginary wavenumber is from DFT's curvature along a direction that the optimiser's model gave, so its size is a lower limit. Atoms' moments are Hirshfeld's. A slab's gap and edges are those of the whole thin slab at its k-points, surface states and underside included, so they aren't the material's own. Where a molecule has no bound empty level, its LUMO is a state of its box. The dipole is the whole cell's, and is positive where its positive end is on top.", "in_order": [{"state": "the surface before the step", "is": "a minimum", "lengths_Å": {"Ga112–C113": 1.95}, "bonded_neighbours_Å": {"Ga112": "O98 1.87, O104 2.23, C117 1.94, C113 1.95", "C113": "H115 1.09, H116 1.09, H114 1.09, Ga112 1.95"}, "bader_charges_e": {"Ga112": 1.53, "C113": -0.42}, "gap_eV": {"r²SCAN+rVV10": 5.26, "HSE06-D3(BJ)": 6.06}, "band_edges_from_the_vacuum_eV": {"r²SCAN+rVV10": {"highest_filled": -6.74, "lowest_empty": -1.47}, "HSE06-D3(BJ)": {"highest_filled": -7.34, "lowest_empty": -1.29}}, "dipole_e_Å": 0.04}, {"state": "the arriving gas", "is": "a molecule of O₃", "bonded_neighbours_Å": {"O121": "O122 1.27", "O123": "O122 1.27"}, "bader_charges_e": {"O121": -0.1, "O123": -0.1}, "moments_muB": {"molecule": 0.0, "O121": 0.34, "O123": -0.34}, "homo_lumo_gap_eV": {"r²SCAN+rVV10": 2.37, "HSE06-D3(BJ)": 4.42}}, {"state": "the path's start", "is": "a minimum", "energy_eV": -0.75, "lengths_Å": {"Ga112–O121": 1.88, "C113–O123": 3.33, "Ga112–C113": 2.71}, "bonded_neighbours_Å": {"Ga112": "O98 1.81, O121 1.88, O104 2.25, C117 1.93", "C113": "H114 1.08, H115 1.08, H116 1.08", "O121": "O122 1.49, Ga112 1.88", "O123": "O122 1.25"}, "bader_charges_e": {"Ga112": 1.7, "C113": -0.13, "O121": -0.64, "O123": -0.17, "sum over the atoms from the gas": -0.71}, "moments_muB": {"cell": 0.0, "C113": 0.7, "O123": -0.51, "O122": -0.4}, "gap_eV": {"r²SCAN+rVV10": 2.23, "HSE06-D3(BJ)": 3.44}, "dipole_e_Å": 0.1}, {"state": "the saddle", "is": "a saddle", "energy_eV": -0.73, "lengths_Å": {"Ga112–O121": 1.88, "C113–O123": 2.86, "Ga112–C113": 3.06}, "angles_deg": {"C113–Ga112–O121": 79, "Ga112–C113–O123": 55}, "imaginary_wavenumber_per_cm": 52, "bonded_neighbours_Å": {"Ga112": "O98 1.81, O121 1.88, O104 2.19, C117 1.93", "C113": "H115 1.08, H114 1.08, H116 1.08", "O121": "O122 1.50, Ga112 1.88", "O123": "O122 1.26"}, "bader_charges_e": {"Ga112": 1.72, "C113": -0.1, "O121": -0.66, "O123": -0.18, "sum over the atoms from the gas": -0.74}, "moments_muB": {"cell": 0.0, "C113": 0.72, "O123": -0.49, "O122": -0.38}, "gap_eV": {"r²SCAN+rVV10": 2.02, "HSE06-D3(BJ)": 3.15}, "dipole_e_Å": 0.03}, {"state": "the path's end", "is": "a minimum", "energy_eV": -3.0, "lengths_Å": {"Ga112–O121": 1.85, "C113–O123": 1.42, "Ga112–C113": 4.08}, "bonded_neighbours_Å": {"Ga112": "O98 1.81, O121 1.85, O104 2.14, C117 1.92", "C113": "H115 1.09, H114 1.09, H116 1.09, O123 1.42", "O121": "O122 1.44, Ga112 1.85", "O123": "C113 1.42, O122 1.43"}, "bader_charges_e": {"Ga112": 1.73, "C113": 0.52, "O121": -0.66, "O123": -0.57, "sum over the atoms from the gas": -1.29}, "gap_eV": {"r²SCAN+rVV10": 4.93, "HSE06-D3(BJ)": 6.17}, "dipole_e_Å": 0.12}]}, "structures": {"about": "Positions in Å of the reacting groups and the atoms that hold them, with the vacuum along +z. The slab is periodic in its plane, so two bonded atoms may be printed a cell apart. The minima and saddles are r²SCAN+rVV10's.", "the path's start": "O98 1.48 11.32 13.83; O104 4.64 11.45 14.10; Ga112 2.67 11.39 15.19; C113 0.46 11.81 16.69; H114 0.16 12.71 16.16; H115 0.91 11.89 17.66; H116 0.05 10.86 16.36; C117 3.19 9.85 16.23; O121 2.77 13.27 15.32; O122 3.26 13.74 16.64; O123 3.55 12.80 17.42", "the saddle": "O98 1.48 11.32 13.83; O104 4.63 11.44 14.08; Ga112 2.72 11.43 15.15; C113 0.15 12.04 16.71; H114 0.13 13.05 16.32; H115 0.21 11.88 17.78; H116 -0.07 11.22 16.05; C117 3.13 9.92 16.28; O121 2.82 13.29 15.31; O122 2.94 13.72 16.74; O123 2.80 12.76 17.54", "the path's end": "O98 1.49 11.28 13.84; O104 4.64 11.45 14.08; Ga112 2.76 11.44 15.11; C113 1.40 14.19 17.81; H114 1.86 15.14 18.07; H115 0.77 13.84 18.63; H116 0.80 14.28 16.90; C117 3.15 10.10 16.44; O121 2.69 13.27 15.36; O122 3.29 13.59 16.63; O123 2.39 13.18 17.66"}, "notes_on_the_results": {"doubts": ["At the path's start Ga112–C113 parted already. No saddle was located for that, and one may lie higher.", "Another proposed path, which might be lower, came to nothing in DFT. The path has a hump, at which no saddle was found.", "At the saddle none of the step's own bonds is clearly forming or breaking: each is either well beyond a bond's length or little changed by the unstable mode, in which O123 moves most. So it's either a very loose saddle or that of another motion on the way, such as a group's turning. Values that rest on it are this path's, and a better path may lie lower."]}, "run_times": ["search for the lowest product with the learned potential PET-MAD and D3(BJ), 2 runs (123 to 125 atoms): 391 to 517 s each on 16 vCPUs (Intel Xeon).", "first guesses at the step's saddles with the learned potential PET-MAD and D3(BJ), 2 runs (123 to 125 atoms): 512 to 529 s each on 16 vCPUs (AMD EPYC).", "relaxations with a learned potential, and not DFT, 3 runs (120 to 123 atoms): 25 to 71 s each on one shared H100.", "checks of the proposed structures with the learned potential PET-MAD and D3(BJ), 3 runs (123 to 125 atoms): 36 to 226 s each on 8 vCPUs (AMD EPYC).", "r²SCAN+rVV10 relaxation in our DFT code, with the learned potential PET-MAD choosing the steps, 14 runs (112 to 123 atoms): 25 to 726 s each on 16 vCPUs (AMD EPYC, Intel Xeon).", "r²SCAN+rVV10 single point in our DFT code, with a search for lower electronic states, 17 runs (112 to 123 atoms): 40 to 522 s each on 16 vCPUs (AMD EPYC, AMD EPYC 9755, Intel Xeon).", "r²SCAN+rVV10 relaxation of a molecule in our DFT code, with the learned potential PET-MAD choosing the steps, 3 runs (3 to 13 atoms): 18 to 55 s each on 8 vCPUs (AMD EPYC).", "r²SCAN+rVV10 single point of a molecule in our DFT code, with a search for lower electronic states, 3 runs (3 to 13 atoms): 31 to 55 s each on 8 vCPUs (AMD EPYC).", "search for the step's paths with the learned potential PET-MAD and D3(BJ) (123 atoms): 3,192 s on 16 vCPUs (AMD EPYC).", "searches for saddles and their ends with a learned potential, and not DFT, 3 runs (123 atoms): 12 to 196 s each on one shared H100.", "turning groups about their bonds, with no energies: 4 s on 4 vCPUs (AMD EPYC).", "r²SCAN+rVV10 search for saddles and their ends in our DFT code, with the learned potential PET-MAD choosing the steps, 3 runs (123 atoms): 837 to 11,005 s each on 16 vCPUs (AMD EPYC).", "rev-vdW-DF2 single point in our DFT code, with a search for lower electronic states, 2 runs (120 to 123 atoms): 38 to 54 s each on 16 vCPUs (AMD EPYC).", "RPBE single point in our DFT code, with a search for lower electronic states, 2 runs (120 to 123 atoms): 27 to 103 s each on 16 vCPUs (AMD EPYC, Intel Xeon).", "HSE06-D3(BJ) single point in our DFT code, with a search for lower electronic states (123 atoms): 15 s on one H100.", "ωB97M-V single point in our DFT code, with a search for lower electronic states (123 atoms): 28 s on one H100.", "rev-vdW-DF2 single point of a molecule in our DFT code, with a search for lower electronic states (3 atoms): 19 s on 8 vCPUs (AMD EPYC).", "RPBE single point of a molecule in our DFT code, with a search for lower electronic states (3 atoms): 10 s on 8 vCPUs (AMD EPYC).", "HSE06-D3(BJ) single point of a molecule in our DFT code, with a search for lower electronic states (3 atoms): 12 s on 8 vCPUs (AMD EPYC).", "ωB97M-V single point of a molecule in our DFT code, with a search for lower electronic states (3 atoms): 31 s on 8 vCPUs (AMD EPYC).", "HSE06-D3(BJ) single point in our DFT code, with a search for lower electronic states (120 atoms): 25 s on one H200.", "ωB97M-V single point in our DFT code, with a search for lower electronic states (120 atoms): 28 s on one H200.", "rev-vdW-DF2 single points on 3 structures in our DFT code, with a search for lower electronic states (123 atoms): 623 s on 16 vCPUs (Intel Xeon).", "RPBE single points on 3 structures in our DFT code, with a search for lower electronic states (123 atoms): 564 s on 16 vCPUs (Intel Xeon).", "HSE06-D3(BJ) single points on 3 structures in our DFT code, with a search for lower electronic states (123 atoms): 44 s on one H100.", "ωB97M-V single points on 3 structures in our DFT code, with a search for lower electronic states (123 atoms): 97 s on one H100.", "r²SCAN+rVV10 force constants by finite differences in our DFT code, 4 runs (120 to 123 atoms): 1,813 to 6,125 s each on 16 vCPUs (Intel Xeon).", "r²SCAN+rVV10 force constants by finite differences in our DFT code (3 atoms): 103 s on 8 vCPUs (AMD EPYC)."]}